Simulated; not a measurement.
{"formula": "Na2AcOsO6", "space_group": "P2_1/c", "property": "Mössbauer parameters", "of": {"nucleus": "189Os"}, "method": {"name": "r²SCAN", "program": "dft", "known_error": "These runs use the DFT code's usual PAW data, as the ground state did."}, "notes": ["The parameters are for atoms at rest. Velocities are for the γ ray of 36.2 keV. The coupling is eQVzz, for the ground level's tabulated quadrupole moment Q of +860 mb (Stone, IAEA, INDC(NDS)-0833, 2021).", "The hyperfine field rests on the calculated magnetic order, leaves out its orbital and dipolar parts, which can be as large, and isn't given as a value. It has hardly been tested at this nucleus, and may be several times off.", "The isomer shift is against a source of ¹⁸⁹Ir, from the density at the nucleus by a straight line that is fitted to the measured shifts of 5 sites. So few sites, none of them in an alloy, make the known error itself unsure, and three of them are complex ions, which we calculated in salts of our own choice. We haven't compared this nucleus's calculated couplings with measured ones.", "Spin–orbit coupling is left out, which can move the gradients at and beside Os. In our tests it moved some heavy elements' by next to nothing, and Bi's in Bi₂Se₃ by over half.", "The gradients are those of the magnetic state, whose order, uneven filling of the orbitals or slight distortion can give a site a gradient or an asymmetry that the structure's symmetry forbids.", "The gradient at Os depends on how its open d shell is filled, which spin–orbit coupling, left out here, can change. In our tests on four salts of Fe with nearly degenerate d orbitals, the splittings were mostly 1.6 to 3 times too large.", "The remaining notes are on the crystal's structure and ground state.", "Without a U, r²SCAN can turn an insulating oxide or halide with moments into a metal.", "The magnetic orders were compared without spin–orbit coupling, which is strong on Os, and can change which is lowest.", "r²SCAN can give a metal moments that are too large, or that the real one lacks, and can choose the wrong order."], "caution": "The crystal's structure or ground state is in some doubt; see the notes after the results.", "values": {"sites": {"Os": {"isomer_shift_mm_per_s": -1.85, "quadrupole_coupling_mm_per_s": 7.71, "Vzz_1e21_V_per_m2": 10.8, "asymmetry": 0.67, "Vzz_axis": "towards a neighbouring O", "contact_hyperfine_field_T": null}}}, "structure": {"cell": {"a": 5.649, "b": 5.979, "c": 9.938, "beta": 124.25}, "sites": [["Na", "4e", 0.2279, 0.0411, 0.7311], ["Ac", "2a", 0, 0, 0], ["Os", "2d", 0.5, 0, 0.5], ["O", "4e", 0.1783, 0.1556, 0.4617], ["O", "4e", 0.2789, 0.7384, 0.4213], ["O", "4e", 0.3947, 0.0734, 0.2874]], "relaxed_in": "r²SCAN", "starting_structure": "a calculated one from the Alexandria database"}, "ground_state": {"method": "r²SCAN", "program": "dft", "energy_above_hull_meV_per_atom": 63, "magnetic_order": "ferromagnetic", "kind_of_order_is_decided_in_this_method": false}, "notes_on_the_results": {"notes": ["At Os the calculation gives a contact hyperfine field of −42.9 T, counted as positive along the crystal's net spin moment.", "By Löwdin's projections in the DFT code, Os's d orbitals hold 5.45 electrons, and dxy + dx²−y² − (dxz + dyz)/2 − dz² is +0.15, with z along the axis of Vzz. These counts move charge from anions to cations, so they compare only between sites with like neighbours, and to about 0.03 electron. A positive imbalance makes Vzz more positive, but uneven p orbitals, which aren't counted, often outweigh it.", "The remaining notes are on the crystal's structure and ground state.", "The magnetic order is undecided, since the lowest states are too close to rank with confidence."]}, "run_times": {"this_property": ["r²SCAN single point with electric field gradients (20 atoms, 672 k-points, spin-polarised): 3.0 min on 16 vCPUs (Intel Xeon).", "r²SCAN single point with electric field gradients on a coarser k-mesh as a check (20 atoms, 336 k-points, spin-polarised): 1.7 min on 16 vCPUs (Intel Xeon).", "r²SCAN single point (20 atoms, 336 k-points, spin-polarised): 2.1 min on 16 vCPUs (Intel Xeon).", "Together these used 1.8 vCPU-hours."]}}